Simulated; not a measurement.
{"formula": "SrGaAlSe4", "space_group": "P4/nbm", "property": "pair of antisites", "of": {"defect": "Al and Ga on each other's sites", "charge": 0}, "method": {"name": "r²SCAN+rVV10 supercell, relaxed in a fixed cell", "program": "dft", "known_error": "It wasn't checked against measurement; in our tests larger cells changed it by up to 0.52 eV, and may change it by more where the two atoms aren't neighbours or leave their sites."}, "notes": ["Two nearby atoms of unlike elements, from among Al, Ga and Sr, were exchanged in a supercell of 84 atoms that repeats every 10.9 Å, and all atoms were relaxed in the fixed cell.", "Only the neutral defect was calculated, though in a crystal with a gap a charged one may cost less.", "The remaining notes are on the crystal's structure and ground state.", "The gap in r²SCAN+rVV10 is typically 20 to 30% too narrow, by our tests."], "caution": "Some of these results are doubtful; see the notes after them.", "structure": {"origin_choice": 2, "cell": {"a": 7.733, "c": 6.201}, "sites": [["Sr", "2a", 0.25, 0.25, 0], ["Ga", "2d", 0.75, 0.25, 0.5], ["Al", "2c", 0.75, 0.25, 0], ["Se", "8m", 0.0814, 0.9186, 0.2468]], "relaxed_in": "r²SCAN+rVV10", "starting_structure": "a calculated one, made by putting other elements into a structure from the Materials Project or the Crystallography Open Database and relaxing it with the learned potential PET-OMat"}, "values": {"energy_to_exchange_two_nearby_atoms_eV": -0.04}, "ground_state": {"method": "r²SCAN+rVV10", "program": "dft", "energy_above_hull_meV_per_atom": 8, "magnetic_order": "none"}, "notes_on_the_results": {"notes": ["The cheapest pair is Al–Ga (3.10 Å), whose exchange takes −0.04 eV. Since that is below zero, the crystal is lower with some atoms exchanged than in this order.", "The mean distance to the atoms that were nearest to each site goes from 2.40 to 2.41 Å with Ga on Al's site (4 Se) and from 2.42 to 2.40 Å with Al on Ga's site (4 Se).", "The crystal's gap in r²SCAN+rVV10 is 2.26 eV, and the swap leaves no level deep in it, and no free electrons or holes.", "A learned potential (PET-OMat) gave DFT its first guess, and found no other low minimum by pushing the atoms around this pair, leaving aside any in which it goes back. Further pairs were relaxed only with that potential, which puts Ga–Sr (4.96 Å) and Al–Sr (3.87 Å) higher, though it can misrank them."]}, "run_times": {"this_property": ["The learned potential PET-OMat, relaxations of a supercell with an antisite pair (84 atoms, 3 defect positions): 48 s on 16 vCPUs (AMD EPYC).", "r²SCAN+rVV10 relaxation in a fixed cell, 2 runs (84 atoms, 4 k-points): 40 s (5 steps) and 43 s (4 steps) on 16 vCPUs (AMD EPYC).", "r²SCAN+rVV10 single point, 3 runs (84 atoms): from 53 s (8 k-points) to 59 s (4 k-points, spin-polarised) on 16 vCPUs (AMD EPYC), summing to 2.8 min.", "r²SCAN+rVV10 single point, 2 runs (14 atoms): 10 s (24 k-points) and 15 s (48 k-points) on 4 vCPUs (AMD EPYC).", "Together these used 81 vCPU-minutes.", "Its runs, timed or not, include those on the perfect crystal."]}}